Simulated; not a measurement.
{"formula": "CdC4N2H4Cl2", "space_group": "C2/m", "property": "point defect", "of": {"defect": "Cl vacancy"}, "method": {"name": "HSE06 supercell at one k-point, with the atoms held where r²SCAN+rVV10 left them after a search in PBEsol, and corrected for its size", "program": "VASP 6.6.1, with our DFT code for the band gap and the permittivities, and pydefect 0.10.1 for the correction", "known_error": "Seven anion vacancies' levels were 0.5 eV from measured ones on average."}, "notes": ["Charges from +3 to −1 were calculated, in a supercell of 78 atoms whose images lie 9.9 Å apart. There, at one mean-value k-point, away from Γ, VASP relaxed 14 defect structures with PBEsol, and then, with r²SCAN+rVV10, the best at each charge that the defect held. A relaxation stops, often at its first step in the second functional, once it is predicted to gain under 4 meV more in the first or 8 meV in the second, and that gain is counted. One that runs out of steps may have up to 50 meV left. The size correction (after Kumagai and Oba) uses a static permittivity of 4.3 to 5.3 by axis.", "The remaining notes are on the crystal's structure and ground state.", "The gap in r²SCAN+rVV10 is typically 20 to 30% too narrow, by our tests."], "caution": "Some of these results are doubtful; see the notes after them.", "values": {"host_band_gap_eV": 3.85, "stable_charges": null, "transition_levels": [{"charges": "+1/0", "above_valence_band_eV": null, "below_conduction_band_eV": null}, {"charges": "0/-1", "above_valence_band_eV": null, "below_conduction_band_eV": null}]}, "structure": {"cell": {"a": 11.722, "b": 7.524, "c": 3.725, "beta": 94.37}, "sites": [["Cd", "2a", 0, 0, 0], ["C", "8j", 0.0912, 0.4078, 0.9104], ["N", "4g", 0, 0.3164, 0], ["H", "8j", 0.1647, 0.3332, 0.8348], ["Cl", "4i", 0.1578, 0, 0.537]], "relaxed_in": "r²SCAN+rVV10", "starting_structure": "a measured one from the Crystallography Open Database"}, "ground_state": {"method": "r²SCAN+rVV10", "program": "our DFT code", "energy_above_hull_meV_per_atom": 196, "magnetic_order": "none"}, "notes_on_the_results": {"notes": ["VASP then ran HSE06 on three of the defect's structures and on the perfect cell, with the atoms held. Those are the states that were stable in r²SCAN or might become so, and the hybrid hasn't tested any other charge. The valence-band top is the perfect cell's highest level, moved by r²SCAN's step from its k-point to the true top, and the gap of 3.8 eV is HSE06's by our DFT code.", "As the Fermi level rises through the gap, the defect's charge seems to go from +1 to 0, then −1. (+1/0) isn't settled: at a charge of 0, the study in r²SCAN, with self-interaction taken out, traps its electron, and the hybrid binds it less than that study does, and by under 0.6 eV if at all, on a structure from that study. Whatever that state's energy, the charges +1 and −1 cross 3.60 eV above the valence-band top and 0.25 eV below the conduction-band bottom, so the donor level is at least that deep. (0/−1) isn't settled: at a charge of 0, the study in r²SCAN, with self-interaction taken out, traps its electron, and the hybrid binds it less than that study does, and by under 0.6 eV if at all, on a structure from that study. The charge of −1 may not be stable at all, since the state at a charge of 0 may lie lower.", "Counting from the valence-band top, the study from r²SCAN+rVV10's energies, in the same gap, has (+1/0) at 2.70 eV. That study's energy at a charge of 0 isn't plain r²SCAN's, whose self-interaction tends to spread a carrier. The trapped electron's energy is taken from its orbital, as calculated in the same structure without that carrier. Not all of that study's levels are settled.", "At a charge of +1, its 2 nearest Cd (at first 2.62 Å away) move about 0.3 Å outwards, and its 4 nearest H (at first 2.74 to 2.87 Å away) move by under 0.05 Å on average. At a charge of −1, its 2 nearest Cd (at first 2.62 Å away) move about 0.5 Å inwards, and its 4 nearest H (at first 2.74 to 2.87 Å away) move about 0.05 Å outwards.", "With self-interaction taken out, the study in r²SCAN traps an electron 1.14 eV from the conduction-band bottom, at a charge of 0. Methods can differ by half an eV or more on such a carrier, even on one structure.", "These further numbers aren't settled. A state at a charge of 0 isn't counted, since a carrier is bound less than in r²SCAN with its self-interaction taken out. If it is counted, then by HSE06's own states, at +1, 0 and −1, (+1/0) lies 0.42 eV below the conduction-band bottom, and (0/−1) lies 0.08 eV below the conduction-band bottom. The energy of so spread an electron depends on the cell. At its one k-point, the perfect crystal's lowest empty level lies 0.06 eV above the conduction-band bottom, and the electron gains up to 0.13 eV by exchange with itself.", "No starting structure put a second electron into the first one's distortion, so a state with two may lie lower than any here, which would deepen its level or add one.", "HSE06 often makes so wide a gap too narrow, by a few tenths of an eV or, in the widest, by over 2 eV, so levels may lie further from one edge or both than is given, and one just inside the true gap may be missed."]}, "run_times": {"this_property": ["Our DFT code, r²SCAN single point, 2 runs (13 atoms): 7 s (54 k-points) and 14 s (240 k-points) on 4 vCPUs (AMD EPYC).", "Our DFT code, r²SCAN single point with band energies (13 atoms, 54 k-points, bands at 118 k-points): 6 s on 16 vCPUs (AMD EPYC).", "Our DFT code, r²SCAN single point with band energies, 2 runs (13 atoms, 54 k-points): 6 s (bands at 35 k-points) and 6 s (bands at 15 k-points) on 4 vCPUs (AMD EPYC).", "Our DFT code, HSE06 single point with band energies (13 atoms, 54 k-points, bands at 4 k-points): 40 s on 16 vCPUs (Intel Xeon).", "Our DFT code, r²SCAN single point with band energies (13 atoms, 135 k-points, bands at 4 k-points): 11 s on 4 vCPUs (AMD EPYC).", "Our DFT code, r²SCAN DFPT Γ-point phonons, permittivity and Born charges with their ground state (13 atoms, 54 k-points, further k-points of its own for the field's response): 19 s on 16 vCPUs (AMD EPYC).", "pydefect, finite-size charge corrections, 24 runs: 2 to 6 s each on 4 vCPUs, summing to 67 s.", "Its runs, timed or not, include those on the perfect crystal, and the semilocal search for the defect's structures."]}}